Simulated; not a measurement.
{"formula": "HfCuGe", "space_group": "I4/mmm", "property": "vacancy", "of": {"defect": "Ge vacancy", "ends_as": "Cu on Ge's site, 4.5 Å from a vacancy of Cu", "charge": 0}, "method": {"name": "r²SCAN supercell, relaxed in a fixed cell", "program": "dft", "known_error": "In 25 pure metals the vacancy's energy was 0.3 eV from the measured one on average and up to 1.1 eV off; no alloy or metallic compound was checked, and of magnetic compounds only two oxides, whose O vacancies were 0.3 and 0.9 eV too high."}, "notes": ["It is in a supercell of 54 atoms that repeats every 10.4 Å.", "In the compound the chemical potential of Ge is at most its element's, and wherever it is lower, the vacancy costs less by as much.", "The values leave out spin–orbit coupling."], "values": {"formation_energy_with_its_atom_put_in_its_element_eV": 2.88, "the_same_with_no_atom_moved_eV": 3.42, "element_as": "Ge (space group Fd-3m)", "change_of_net_moment_muB": 0.0}, "structure": {"cell": {"a": 3.766, "c": 13.452}, "sites": [["Hf", "4e", 0, 0, 0.1692], ["Cu", "4c", 0, 0.5, 0], ["Ge", "4e", 0, 0, 0.3728]], "relaxed_in": "r²SCAN", "starting_structure": "a calculated one from the Materials Project"}, "ground_state": {"method": "r²SCAN", "program": "dft", "energy_above_hull_meV_per_atom": 0, "magnetic_order": "none"}, "notes_on_the_results": {"notes": ["Relaxing moves the nearest atoms: 4 Cu by under 0.01 Å; 5 Hf by 0.03 Å inwards on average. One Cu atom moves into the empty site and leaves its own, so the defect is an antisite, 4.5 Å from a vacancy of Cu. The distances that shorten by 0.4 Å or more, to under 3.6 Å, are 1 Cu–Hf from 7.16 to 2.71 Å, 1 Cu–Hf from 4.79 to 2.72 Å, 2 Cu–Hf from 6.11 to 2.74 Å, 1 Cu–Cu from 3.77 to 2.49 Å, 1 Cu–Cu from 5.95 to 2.49 Å, 1 Cu–Cu from 5.33 to 2.50 Å and 1 more, which may include new bonds.", "A learned potential (PET-OMat) gave DFT its first guess, and found no other low minimum by pushing the atoms around this vacancy. The potential also relaxed nearby atoms of other elements into the empty site. Only its lowest result was a further starting structure for DFT, with one Cu moved in from 4.5 Å away, though the nearest Cu lies at 2.5 Å. That led to the lowest form. A form with the site still empty could persist behind a barrier, which wasn't calculated. Such a search can miss a still lower form. Also relaxed: the same site from its first guess, 0.41 eV higher (its largest move is Hf's 0.08 Å)."]}, "run_times": {"this_property": ["The learned potential PET-OMat, relaxations of a supercell with a vacancy (53 atoms, 1 defect position): 27 s on 16 vCPUs (AMD EPYC).", "r²SCAN relaxation in a fixed cell (53 atoms, 16 k-points, 4 steps): 32 s on 16 vCPUs (AMD EPYC).", "r²SCAN single point, 3 runs (53 atoms): from 40 s (16 k-points, spin-polarised) to 2.1 min (192 k-points) on 16 vCPUs (AMD EPYC), summing to 3.6 min.", "r²SCAN single point, 3 runs: from 7 s (6 atoms, 144 k-points) to 65 s (53 atoms, 16 k-points) on 4 vCPUs, summing to 92 s.", "r²SCAN relaxation in a fixed cell, 2 runs (16 k-points, 4 steps): 72 s (53 atoms) and 2.7 min (54 atoms) on 16 vCPUs (Intel Xeon).", "r²SCAN single point, 2 runs (53 atoms, 16 k-points, spin-polarised): 6.3 to 21 min each on 4 vCPUs (Intel Xeon).", "r²SCAN single point (53 atoms, 192 k-points): 20 min on 16 vCPUs (Intel Xeon).", "Together these used 9.6 vCPU-hours.", "Its runs, timed or not, include those on the perfect crystal, but not any shared ones behind its element's energy.", "Besides those, the learned potential PET-OMat, relaxations with an atom of another element moved into the empty site: 5 min on 16 vCPUs (AMD EPYC), for 64 vacancies at once."]}}